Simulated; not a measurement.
{"formula": "HoScO2Se", "space_group": "P2_1/m", "property": "band gap", "method": {"name": "HSE06, without phonons or spin–orbit coupling", "program": "our DFT code", "known_error": "In our tests on six semiconductors with 4f electrons in the core, HSE06's gap was narrower than the measured one, mostly an edge of absorption, by 0.35 eV on average and by up to 0.6."}, "notes": ["HSE06's band edges were sought on its k-mesh, at points where the ground state's bands lie at or near their edges, and where its own levels pointed to a narrower gap. So a place that symmetry doesn't fix is usually taken from those bands, and is only rough.", "Real 4f levels can lie within the gap, and absorb light below it.", "Coordinates of k are in the reciprocal axes of the conventional cell.", "The remaining notes are on the crystal's structure and ground state.", "Ho is calculated as trivalent, with its 4f electrons held in the core, so their moment and levels are left out. Its PAW file is pslibrary's, regenerated with an added f projector that was set by agreement with VASP."], "structure": {"cell": {"a": 6.332, "b": 3.913, "c": 7.283, "beta": 110.17}, "sites": [["Ho", "2e", 0.1867, 0.25, 0.4325], ["Sc", "2e", 0.1584, 0.25, 0.9253], ["O", "2e", 0.9719, 0.25, 0.1062], ["O", "2e", 0.9852, 0.25, 0.6317], ["Se", "2e", 0.5348, 0.25, 0.2554]], "relaxed_in": "r²SCAN", "starting_structure": "a calculated one from the Alexandria database"}, "values": {"band_gap_eV": 3.27, "gap_type": "indirect", "valence_top_at": "Γ", "conduction_bottom_at": "near k = (0.5, 0.45, −0.5)", "least_direct_gap_eV": 3.79, "least_direct_gap_at": "zone-boundary point k = (0.5, 0, 0)"}, "ground_state": {"method": "r²SCAN", "program": "our DFT code", "energy_above_hull_meV_per_atom": 0, "band_gap_eV": 2.73, "magnetic_order_without_4f_moments": "none"}, "run_times": {"this_property": ["Our DFT code, HSE06 single point with band energies (10 atoms, 54 k-points, bands at 7 k-points): 87 s on 16 vCPUs (Intel Xeon)."]}}